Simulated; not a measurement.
{"material": "amorphous SiO₂/largely crystalline HfO₂ with an oxide layer of 75% In and 25% Lu", "family": "dipole layers between amorphous silica and largely crystalline hafnia", "design": {"dopant": "In", "codopant": "Lu", "share": 25}, "added_cations_1e14_per_cm2": {"In": 5.44, "Lu": 1.81}, "method": "Learned potentials made this structure. NEP89 quenched the two films, and PET-MAD relaxed them, and then, with every mass set to 25 u, melted the middle of the stack at 5000 K, held it at 3200 K for 4.5 ps, cooled it to 1400 K in 9 ps and then to 100 K, and relaxed it. r²SCAN at 500 eV (PAW, Γ point, dipole correction) then relaxed it for up to 12 steps, towards 0.12 eV/Å. Atoms tagged 0 stayed where the potentials put them, and those tagged 2 moved as one body. The undoped stacks' and crystalline oxides' values were calculated beforehand in the DFT code, with the same PAW files. A threshold shift is the vacuum step of a blank, which is the same stack with a layer of HfO₂, less this stack's.", "check_against_measurements": "This method missed its check: for six elements, differences between mean shifts were 0.32 V off, where 0.25 was allowed and predicting no change gives 0.44. That supports a large change's direction, and not its size. The other quantities are unchecked. No measured shift was compared for In. No measured shift was compared for Lu.", "limits": "There is no silicon channel, gate metal or fixed charge, and the layer was put at the interface by hand. The potentials have no explicit long-range electrostatics. PET-MAD's energies favour large dipoles more than r²SCAN's do, so it probably exaggerates differences between layers. The slab's free faces can set its gap. The melt's height is fixed by an assumed volume for each oxide, which the added thickness mostly repeats.", "note": "This is one small glass. Its step scatters from glass to glass by 0.6 to 1.2 V, depending on the layer, so only the mean of many is a prediction. A state's shares are as the DFT code divides it among the atoms, and another division would give other shares.", "zero_of_the_shifts": "The blank only adds HfO₂ to HfO₂, which should shift nothing, yet its vacuum step lies 0.26 ± 0.05 V from that of the stack with no layer, for an unknown cause. So the zero of these shifts is unsure by about that much, and those from the blank were mostly more negative than the measured ones. This layer's mean shift is negative from the blank and positive from the stack with no layer, so the calculation doesn't show which way it moves a threshold.", "threshold_shift_of_all_cells_V": {"mean": -0.205, "standard_error": 0.072, "cells": 127, "mean_from_the_stack_with_no_layer": 0.057}, "r2SCAN": {"vacuum_step_hafnia_less_silica_eV": -0.812, "slab_gap_eV": 3.449, "highest_filled_state_shares": {"O": 0.95, "Si": 0.0, "Hf": 0.04, "Lu": 0.0, "In": 0.0}, "lowest_empty_state_shares": {"O": 0.56, "Si": 0.03, "Hf": 0.08, "Lu": 0.01, "In": 0.32}, "threshold_shift_V": -0.864, "largest_force_left_eV_per_angstrom": 0.104, "dopants": {"In": {"effective_coordination_number": 4.42, "oxygen_bond_angstrom": 2.097, "share_of_its_oxygens_on_Si": 0.26, "share_of_its_oxygens_on_Hf": 0.83}, "Lu": {"effective_coordination_number": 4.5, "oxygen_bond_angstrom": 2.135, "share_of_its_oxygens_on_Si": 0.11, "share_of_its_oxygens_on_Hf": 0.89}}, "Si_O_Si_bridges": 44, "oxygens_on_one_Si": 8, "O_O_bonds": 0}, "structure_from_the_learned_potentials": {"cell_angstrom": [10.5, 10.5, 29.0], "elements": "O O O O Si O O Si Si Si O O Si O O O O Si Si O O O O O Si Si O Si O O O O O Si Si Si O Si Si Si Si O O O O O O Si O O O O O O O O O O Si Si Si O O Si O O Si O O O Si O O O Hf O O Hf O O O Hf O O Hf O Hf Hf O O O O Hf Hf Hf O O O Hf Hf O O O O O O O Hf Hf Hf Hf O O Hf Hf O O O O Hf O O Hf Hf O Hf O Hf O O O Hf O O O O O O Hf O O O O O O Lu In O O In In O O O O O O O In In O Lu O In", "tags": "01001011111001110110111010011010100000000111001001101010000100000110111021211212122221222112111221122222221111111222111112112112121212122222121111111111111111111111", "positions_angstrom": [[6.782, 2.084, 7.559], [0.553, 9.017, 11.648], [2.41, 1.189, 8.357], [6.141, 0.869, 5.32], [0.984, 7.464, 11.718], [6.708, 7.78, 6.588], [5.056, 7.423, 12.452], [1.799, 2.083, 12.32], [10.026, 5.378, 9.827], [6.349, 8.205, 11.911], [8.921, 4.797, 12.861], [4.824, 8.987, 5.441], [7.979, 6.825, 7.006], [5.575, 4.141, 11.974], [4.277, 5.897, 10.392], [8.815, 8.678, 10.697], [10.348, 5.186, 8.242], [2.539, 0.368, 9.772], [8.129, 7.494, 9.882], [9.706, 1.882, 7.962], [1.779, 1.204, 10.94], [0.339, 2.73, 12.711], [8.554, 5.967, 10.225], [5.014, 4.557, 7.757], [5.317, 0.478, 11.073], [10.426, 5.354, 6.626], [1.465, 5.712, 6.174], [9.531, 3.483, 12.059], [2.06, 9.368, 9.413], [2.702, 5.34, 8.452], [10.035, 3.93, 10.575], [10.083, 3.88, 6.07], [8.248, 2.535, 12.363], [9.359, 0.531, 8.796], [7.016, 2.098, 5.947], [4.957, 0.007, 6.048], [5.346, 5.989, 5.498], [6.513, 0.741, 8.416], [1.21, 9.049, 8.08], [5.143, 7.518, 6.108], [9.977, 2.309, 6.416], [6.593, 7.676, 10.389], [4.868, 1.706, 12.05], [0.523, 6.468, 10.512], [9.336, 6.486, 6.131], [7.905, 10.429, 8.435], [4.013, 0.002, 10.303], [2.366, 6.455, 7.325], [0.948, 1.643, 6.081], [6.01, 9.813, 11.94], [6.261, 1.127, 9.953], [7.331, 5.355, 7.195], [0.425, 6.832, 13.152], [8.602, 1.874, 5.607], [4.175, 3.426, 9.85], [1.222, 7.476, 7.87], [6.362, 3.542, 5.546], [3.753, 7.246, 6.971], [2.174, 0.802, 6.761], [3.868, 6.464, 11.898], [5.979, 4.816, 6.476], [10.334, 9.829, 8.355], [5.356, 10.391, 7.646], [4.13, 4.898, 9.073], [1.809, 9.721, 6.732], [2.584, 7.416, 11.708], [4.379, 3.233, 11.455], [3.577, 0.885, 5.94], [9.595, 0.62, 10.407], [6.74, 5.692, 14.29], [9.643, 9.851, 11.477], [8.545, 7.534, 8.326], [7.754, 5.603, 21.854], [9.83, 9.214, 18.668], [2.502, 6.722, 22.15], [2.327, 9.354, 19.646], [2.468, 6.786, 19.983], [9.504, 1.471, 22.152], [3.727, 7.222, 17.799], [7.752, 8.13, 21.662], [4.534, 9.621, 18.092], [4.252, 4.139, 23.25], [4.244, 2.882, 21.667], [6.002, 8.095, 23.613], [2.502, 1.474, 22.152], [5.492, 7.816, 15.718], [6.004, 6.721, 22.145], [4.251, 9.388, 23.248], [2.505, 5.288, 23.68], [9.054, 8.198, 15.416], [6.028, 7.3, 19.872], [0.749, 8.129, 21.664], [7.648, 2.673, 19.457], [0.803, 8.106, 19.581], [2.441, 5.604, 17.999], [6.005, 5.287, 23.674], [0.75, 2.88, 21.669], [1.647, 9.254, 16.509], [4.37, 2.647, 19.455], [6.003, 1.472, 22.15], [9.503, 2.844, 23.622], [2.5, 8.096, 23.62], [6.002, 0.036, 23.677], [2.503, 0.038, 23.678], [4.252, 0.357, 21.858], [7.752, 2.879, 21.666], [5.52, 5.086, 16.689], [3.563, 8.825, 16.35], [7.97, 8.255, 19.428], [6.985, 3.909, 13.385], [3.98, 8.317, 19.534], [7.87, 3.072, 15.014], [8.069, 6.927, 17.909], [0.752, 9.384, 23.249], [7.753, 9.384, 23.247], [9.503, 0.034, 23.678], [3.584, 5.566, 13.247], [7.374, 1.839, 17.658], [6.024, 3.956, 19.608], [6.0, 0.331, 17.29], [9.48, 1.887, 19.963], [7.753, 0.354, 21.86], [4.764, 6.032, 15.046], [10.218, 9.367, 16.662], [9.502, 8.093, 23.616], [9.66, 5.623, 17.58], [2.552, 1.794, 19.959], [7.754, 4.138, 23.247], [6.03, 1.461, 20.038], [9.502, 5.287, 23.676], [3.449, 4.316, 18.972], [0.753, 4.136, 23.253], [0.663, 4.381, 18.315], [6.002, 2.847, 23.618], [4.457, 10.496, 15.619], [0.753, 0.353, 21.859], [0.755, 5.602, 21.86], [2.501, 2.846, 23.624], [9.505, 6.72, 22.147], [4.244, 8.132, 21.664], [9.557, 6.977, 20.077], [4.252, 5.605, 21.859], [8.232, 4.335, 18.284], [0.736, 6.937, 17.868], [10.145, 5.597, 15.623], [8.753, 1.197, 14.448], [6.349, 3.216, 16.425], [2.876, 3.299, 12.092], [3.144, 7.453, 14.957], [4.078, 1.561, 14.39], [0.8, 2.751, 19.537], [7.069, 0.211, 15.451], [2.274, 1.23, 13.596], [4.81, 2.046, 17.536], [7.179, 9.652, 18.354], [7.516, 7.964, 13.023], [5.261, 3.187, 14.567], [2.841, 5.127, 16.052], [1.649, 6.031, 14.628], [7.099, 8.757, 14.93], [9.134, 10.328, 12.894], [6.361, 5.665, 18.491], [9.956, 0.603, 16.009], [8.937, 6.501, 14.069]]}, "structure_after_r2SCAN": {"cell_angstrom": [10.5, 10.5, 29.0], "elements": "O O O O Si O O Si Si Si O O Si O O O O Si Si O O O O O Si Si O Si O O O O O Si Si Si O Si Si Si Si O O O O O O Si O O O O O O O O O O Si Si Si O O Si O O Si O O O Si O O O Hf O O Hf O O O Hf O O Hf O Hf Hf O O O O Hf Hf Hf O O O Hf Hf O O O O O O O Hf Hf Hf Hf O O Hf Hf O O O O Hf O O Hf Hf O Hf O Hf O O O Hf O O O O O O Hf O O O O O O Lu In O O In In O O O O O O O In In O Lu O In", "tags": "01001011111001110110111010011010100000000111001001101010000100000110111021211212122221222112111221122222221111111222111112112112121212122222121111111111111111111111", "positions_angstrom": [[6.782, 2.084, 7.559], [0.629, 9.115, 11.658], [2.41, 1.189, 8.357], [6.141, 0.869, 5.32], [1.126, 7.573, 11.66], [6.708, 7.78, 6.588], [5.2, 7.372, 12.428], [1.903, 2.052, 12.344], [10.166, 5.454, 9.828], [6.445, 8.218, 11.86], [9.186, 4.827, 12.781], [4.824, 8.987, 5.441], [7.979, 6.825, 7.006], [5.646, 4.164, 11.822], [4.357, 5.959, 10.304], [8.934, 8.702, 10.614], [10.348, 5.186, 8.242], [2.571, 0.362, 9.766], [8.205, 7.494, 9.885], [9.706, 1.882, 7.962], [1.852, 1.195, 10.955], [0.397, 2.626, 12.722], [8.675, 5.984, 10.259], [5.014, 4.557, 7.757], [5.334, 0.48, 11.066], [10.426, 5.354, 6.626], [1.465, 5.712, 6.174], [9.729, 3.527, 11.961], [2.073, 9.369, 9.402], [2.702, 5.34, 8.452], [10.366, 4.015, 10.556], [10.083, 3.88, 6.07], [8.378, 2.647, 12.073], [9.359, 0.531, 8.796], [7.016, 2.098, 5.947], [4.957, 0.007, 6.048], [5.346, 5.989, 5.498], [6.513, 0.741, 8.416], [1.21, 9.049, 8.08], [5.143, 7.518, 6.108], [9.977, 2.309, 6.416], [6.662, 7.709, 10.33], [4.889, 1.726, 12.014], [0.635, 6.613, 10.431], [9.336, 6.486, 6.131], [7.905, 10.429, 8.435], [4.046, -0.02, 10.283], [2.366, 6.455, 7.325], [0.948, 1.643, 6.081], [6.036, 9.809, 11.915], [6.265, 1.141, 9.944], [7.331, 5.355, 7.195], [0.632, 6.886, 13.068], [8.602, 1.874, 5.607], [4.116, 3.437, 9.84], [1.222, 7.476, 7.87], [6.362, 3.542, 5.546], [3.753, 7.246, 6.971], [2.174, 0.802, 6.761], [3.95, 6.533, 11.799], [5.979, 4.816, 6.476], [10.334, 9.829, 8.355], [5.356, 10.391, 7.646], [4.13, 4.898, 9.073], [1.809, 9.721, 6.732], [2.733, 7.569, 11.591], [4.408, 3.256, 11.432], [3.577, 0.885, 5.94], [9.636, 0.654, 10.393], [7.005, 5.747, 14.024], [9.689, 9.876, 11.448], [8.545, 7.534, 8.326], [8.271, 5.671, 21.533], [10.307, 9.313, 18.405], [3.019, 6.79, 21.83], [2.861, 9.454, 19.382], [2.974, 6.887, 19.684], [10.021, 1.538, 21.831], [4.228, 7.326, 17.509], [8.269, 8.197, 21.341], [5.025, 9.72, 17.832], [4.769, 4.206, 22.93], [4.761, 2.95, 21.347], [6.519, 8.162, 23.293], [3.019, 1.541, 21.831], [5.872, 7.979, 15.368], [6.521, 6.788, 21.825], [4.768, 9.455, 22.928], [3.022, 5.356, 23.36], [9.409, 8.312, 15.187], [6.525, 7.402, 19.589], [1.266, 8.196, 21.344], [8.154, 2.774, 19.162], [1.338, 8.248, 19.27], [2.94, 5.706, 17.765], [6.522, 5.354, 23.354], [1.267, 2.947, 21.349], [2.072, 9.433, 16.323], [4.851, 2.741, 19.181], [6.52, 1.539, 21.83], [10.02, 2.911, 23.302], [3.017, 8.163, 23.299], [6.519, 0.103, 23.356], [3.02, 0.105, 23.358], [4.769, 0.424, 21.538], [8.269, 2.947, 21.346], [5.924, 5.274, 16.442], [3.981, 8.955, 16.11], [8.47, 8.373, 19.123], [7.157, 3.965, 13.144], [4.508, 8.399, 19.239], [8.102, 3.193, 14.763], [8.497, 7.054, 17.621], [1.269, 9.452, 22.928], [8.27, 9.451, 22.927], [10.02, 0.101, 23.358], [3.645, 5.6, 13.095], [7.777, 2.032, 17.36], [6.508, 4.03, 19.326], [6.459, 0.46, 17.064], [9.981, 1.934, 19.646], [8.27, 0.422, 21.54], [5.078, 6.198, 14.804], [10.638, 9.477, 16.39], [10.019, 8.16, 23.296], [10.145, 5.798, 17.535], [3.049, 1.867, 19.655], [8.271, 4.205, 22.926], [6.517, 1.523, 19.707], [10.019, 5.354, 23.356], [3.974, 4.429, 18.723], [1.27, 4.203, 22.933], [1.185, 4.523, 18.135], [6.518, 2.914, 23.298], [4.877, 10.601, 15.379], [1.27, 0.42, 21.538], [1.272, 5.669, 21.54], [3.018, 2.914, 23.303], [10.022, 6.788, 21.826], [4.761, 8.199, 21.344], [10.085, 6.996, 19.694], [4.769, 5.673, 21.539], [8.763, 4.475, 18.165], [1.285, 7.082, 17.564], [10.495, 5.68, 15.535], [9.153, 1.421, 14.291], [6.611, 3.356, 16.182], [2.922, 3.31, 12.11], [3.441, 7.581, 14.762], [4.246, 1.703, 14.351], [1.292, 2.801, 19.221], [7.476, 0.403, 15.264], [2.42, 1.245, 13.628], [5.173, 2.142, 17.24], [7.692, 9.764, 18.05], [7.702, 7.976, 12.836], [5.48, 3.3, 14.366], [3.267, 5.212, 15.825], [1.932, 6.137, 14.526], [7.504, 9.008, 14.62], [9.119, 10.352, 12.85], [6.835, 5.761, 18.233], [10.376, 0.729, 15.791], [9.176, 6.495, 14.034]]}, "run_times": ["melt and quench of 2 cells with the learned potential PET-MAD, 64 runs (164 atoms): 2,206 to 5,253 s each on 4 vCPUs (AMD EPYC, Intel Xeon).", "r²SCAN relaxation, 128 runs (164 atoms): 121 to 874 s each on 16 vCPUs (AMD EPYC, Intel Xeon).", "HSE06 single point, 4 runs (164 atoms): 380 to 559 s each on 16 vCPUs (AMD EPYC)."]}